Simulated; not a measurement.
{"material": "amorphous Ta₀.₈Ti₀.₂O₂.₄ on GaN", "family": "amorphous insulators on GaN and silicon carbide", "design": {"channel": "GaN", "host": "Ta", "guest": "Ti", "share": 0.2, "nitrogen": 0}, "what": "one cell of amorphous Ta₀.₈Ti₀.₂O₂.₄", "formula": "Ta24Ti6O72", "method": "Quenched from the melt with the learned potential PET-MAD, which also gave the vibrations, and relaxed with its cell in r²SCAN (our DFT code). The gap with vibrations is from one snapshot, so its difference from the gap at rest is noisy. A gap is at Γ. It passes over one filled level for every 20 anions, and up to as many empty ones that are spread over fewer than ten atoms. The optical permittivity is from r²SCAN in VASP.", "check_against_measurements": {"summary": "Barriers for holes were compared with 18 photoemission values from three groups, mostly of simple oxides on GaN. A change of insulator within one group's values was 0.63 eV off, against 1.03 eV for predicting no change, but among the metal oxides alone it was hardly better than predicting no change. Barriers for electrons failed the same check (1.6 eV off, no better than no change), and oxynitrides, the interface's own dipole and the other properties are unchecked.", "properties": {"barrier for holes": {"bar": "missed, with an error in a change of 0.63 eV, where 0.5 was allowed and predicting no change gives 1.03", "least_change_taken_as_resolved": "0.65 eV"}}, "failed": {"barrier for electrons": "an error in a change of 1.63 eV, against a bar of 0.50 and 1.60 for predicting no change"}}, "known_limit": "Against 12 measured cases on GaN and SiC, ten of this method's conduction edges were within about 0.8 eV, as often high as low. MgO's was about 3 eV too low, and that of an oxide of Al and Ti 1.5 eV too high. So a change in the barrier for electrons between insulators was no better than predicting none.", "caveats": ["By our own rule, a cell is partly crystallised if its cations' strongest Bragg peak is over half a perfect crystal's. Glassy ones have 0.15 to 0.4 of it, and some lie between.", "The hybrid's gaps of these glasses can miss those of real films by about 2 eV either way. Silica's is 9.9 eV against a measured 8.9 (Afanas'ev and Stesmans, 2000), and MgO's barriers on GaN are 2.3 eV for holes and 0.1 for electrons, against a measured 1.2 and 2.8 (Supardan and colleagues, 2019)."], "quench_ps": 13.8, "partly_crystallised": false, "density_g_cm3": 6.227, "optical_permittivity_zz": 4.093, "gap_ev": {"r2scan": 3.821, "hse06": 4.894, "dielectric_dependent_pbe0": 5.606, "dielectric_dependent_pbe0_with_vibrations": 5.371}, "cations": {"Ta": {"anions_around": 5.458, "median_bond_angstrom": 1.953}, "Ti": {"anions_around": 5.0, "median_bond_angstrom": 1.917}}, "largest_force_left_ev_angstrom": 0.035, "structure_from_learned_potential": {"lattice_angstrom": [[11.53, 0.0, 0.0], [0.0, 11.53, 0.0], [0.0, 0.0, 11.53]], "sites_fractional": [["O", 0.351, 0.9285, 0.1709], ["Ta", 0.6385, 0.8778, 0.6108], ["Ta", 0.2518, 0.2566, 0.5495], ["Ta", 0.4764, 0.4874, 0.2795], ["O", 0.9637, 0.6313, 0.1189], ["O", 0.2998, 0.9188, 0.7077], ["O", 0.6025, 0.5059, 0.645], ["Ta", 0.9932, 0.0945, 0.4454], ["Ta", 0.2033, 0.8943, 0.1015], ["O", 0.765, 0.3484, 0.3928], ["O", 0.583, 0.2977, 0.0182], ["O", 0.8696, 0.7657, 0.6699], ["Ta", 0.5261, 0.3515, 0.6883], ["Ti", 0.746, 0.8766, 0.3133], ["O", 0.8495, 0.1616, 0.456], ["O", 0.8951, 0.8077, 0.8952], ["O", 0.82, 0.269, 0.9671], ["O", 0.5259, 0.9657, 0.5377], ["Ta", 0.1438, 0.4479, 0.335], ["O", 0.6749, 0.083, 0.9739], ["Ti", 0.1667, 0.0141, 0.6686], ["Ta", 0.5197, 0.149, 0.9675], ["O", 0.7007, 0.4935, 0.9695], ["O", 0.593, 0.8607, 0.275], ["O", 0.0006, 0.5241, 0.3342], ["O", 0.6505, 0.706, 0.6035], ["O", 0.9389, 0.1554, 0.1163], ["O", 0.8999, 0.0404, 0.8643], ["O", 0.0982, 0.1429, 0.5638], ["Ta", 0.2205, 0.2383, 0.8694], ["O", 0.146, 0.3721, 0.4833], ["O", 0.5354, 0.2438, 0.8045], ["Ti", 0.8951, 0.9012, 0.7656], ["O", 0.3134, 0.5027, 0.3645], ["O", 0.3863, 0.0425, 0.3588], ["O", 0.0323, 0.9332, 0.6931], ["O", 0.7593, 0.0297, 0.3012], ["Ta", 0.0964, 0.1878, 0.1465], ["O", 0.0976, 0.3241, 0.246], ["O", 0.265, 0.1774, 0.1791], ["O", 0.4043, 0.3201, 0.5918], ["O", 0.2753, 0.3957, 0.9014], ["Ta", 0.8358, 0.0959, 0.9978], ["O", 0.4366, 0.5507, 0.0083], ["O", 0.5899, 0.653, 0.8548], ["O", 0.5878, 0.5297, 0.1684], ["Ta", 0.4009, 0.1841, 0.2639], ["O", 0.3727, 0.6958, 0.8101], ["O", 0.4359, 0.3447, 0.2195], ["Ta", 0.8289, 0.6868, 0.5372], ["O", 0.508, 0.753, 0.0828], ["O", 0.2728, 0.8736, 0.9507], ["Ti", 0.3398, 0.6616, 0.4337], ["O", 0.739, 0.7124, 0.0449], ["O", 0.1674, 0.0919, 0.8009], ["O", 0.4846, 0.1228, 0.124], ["O", 0.9637, 0.7181, 0.4548], ["O", 0.5237, 0.8239, 0.7228], ["O", 0.8259, 0.5283, 0.5862], ["Ta", 0.728, 0.3594, 0.0605], ["O", 0.6544, 0.313, 0.5898], ["O", 0.7329, 0.2416, 0.1869], ["O", 0.3541, 0.1781, 0.9308], ["O", 0.9669, 0.9365, 0.4456], ["O", 0.3062, 0.0964, 0.5764], ["Ta", 0.8864, 0.7886, 0.0581], ["Ta", 0.1332, 0.6387, 0.0862], ["Ta", 0.0952, 0.8229, 0.4172], ["O", 0.376, 0.8194, 0.3973], ["O", 0.1252, 0.8612, 0.2679], ["O", 0.8134, 0.4623, 0.1769], ["Ta", 0.7052, 0.4491, 0.5007], ["O", 0.3136, 0.2496, 0.3952], ["O", 0.7426, 0.8397, 0.4718], ["Ta", 0.5184, 0.6424, 0.7031], ["O", 0.5597, 0.4718, 0.4146], ["Ta", 0.3857, 0.872, 0.8317], ["O", 0.8478, 0.9446, 0.0805], ["O", 0.1289, 0.0328, 0.083], ["Ta", 0.7208, 0.1913, 0.3369], ["O", 0.1939, 0.9195, 0.5055], ["O", 0.765, 0.5927, 0.3891], ["Ta", 0.3348, 0.5431, 0.8908], ["O", 0.2582, 0.7283, 0.1412], ["O", 0.1132, 0.2543, 0.9929], ["O", 0.1824, 0.6045, 0.9367], ["O", 0.5645, 0.1898, 0.3557], ["O", 0.4361, 0.6536, 0.2881], ["O", 0.4079, 0.6494, 0.5739], ["Ti", 0.8681, 0.5777, 0.2588], ["O", 0.8406, 0.7709, 0.2385], ["O", 0.1848, 0.6811, 0.4399], ["O", 0.0641, 0.1146, 0.3076], ["Ta", 0.4498, 0.8084, 0.2219], ["Ti", 0.3668, 0.9681, 0.4857], ["Ta", 0.6058, 0.6214, 0.0153], ["O", 0.2145, 0.2916, 0.7108], ["O", 0.1779, 0.5174, 0.1784], ["O", 0.4777, 0.9917, 0.8886], ["O", 0.4372, 0.4902, 0.7636], ["O", 0.0645, 0.8031, 0.0537], ["O", 0.7464, 0.9546, 0.6997]]}, "structure_after_r2scan": {"lattice_angstrom": [[11.313, -0.093, 0.051], [-0.093, 12.013, -0.097], [0.051, -0.097, 11.346]], "sites_fractional": [["O", 0.3568, 0.921, 0.1619], ["Ta", 0.6373, 0.8725, 0.6117], ["Ta", 0.2499, 0.2478, 0.5521], ["Ta", 0.4723, 0.4876, 0.2815], ["O", 0.9604, 0.64, 0.152], ["O", 0.3031, 0.9136, 0.7054], ["O", 0.601, 0.5093, 0.6431], ["Ta", 0.988, 0.0956, 0.4522], ["Ta", 0.2014, 0.8921, 0.1015], ["O", 0.7755, 0.3561, 0.3931], ["O", 0.5856, 0.2935, 0.0168], ["O", 0.8773, 0.7676, 0.6588], ["Ta", 0.5234, 0.3581, 0.6885], ["Ti", 0.7409, 0.8976, 0.3152], ["O", 0.8489, 0.1709, 0.4659], ["O", 0.8971, 0.8116, 0.8922], ["O", 0.827, 0.2623, 0.9583], ["O", 0.5246, 0.9591, 0.5424], ["Ta", 0.1472, 0.4324, 0.3396], ["O", 0.6728, 0.0886, 0.9486], ["Ti", 0.1754, 0.0131, 0.6722], ["Ta", 0.5179, 0.1525, 0.9617], ["O", 0.704, 0.4848, 0.9707], ["O", 0.5914, 0.8641, 0.265], ["O", 0.0032, 0.5034, 0.3555], ["O", 0.6496, 0.7061, 0.6019], ["O", 0.9357, 0.1402, 0.1128], ["O", 0.9094, 0.0389, 0.8529], ["O", 0.0991, 0.1371, 0.5694], ["Ta", 0.2175, 0.2432, 0.8711], ["O", 0.1424, 0.3572, 0.486], ["O", 0.5319, 0.2526, 0.8014], ["Ti", 0.9005, 0.897, 0.7633], ["O", 0.308, 0.5059, 0.3712], ["O", 0.3919, 0.0455, 0.3531], ["O", 0.0433, 0.9277, 0.6936], ["O", 0.7536, 0.0453, 0.3096], ["Ta", 0.0954, 0.1784, 0.1473], ["O", 0.1012, 0.318, 0.2391], ["O", 0.2663, 0.1732, 0.1774], ["O", 0.4023, 0.319, 0.5901], ["O", 0.2665, 0.3982, 0.9034], ["Ta", 0.8353, 0.0922, 0.984], ["O", 0.437, 0.5437, 0.0077], ["O", 0.597, 0.6431, 0.8553], ["O", 0.5894, 0.5277, 0.1711], ["Ta", 0.4049, 0.1866, 0.2627], ["O", 0.373, 0.6904, 0.8154], ["O", 0.4327, 0.3458, 0.2249], ["Ta", 0.8252, 0.6911, 0.5284], ["O", 0.5109, 0.7399, 0.0799], ["O", 0.2652, 0.8606, 0.948], ["Ti", 0.3365, 0.6698, 0.4327], ["O", 0.748, 0.7014, 0.0522], ["O", 0.1754, 0.0952, 0.8027], ["O", 0.4897, 0.1257, 0.1215], ["O", 0.9561, 0.7242, 0.4322], ["O", 0.5263, 0.8164, 0.7316], ["O", 0.828, 0.5403, 0.5812], ["Ta", 0.7362, 0.3512, 0.0533], ["O", 0.6578, 0.3234, 0.5907], ["O", 0.7361, 0.2448, 0.1869], ["O", 0.353, 0.1884, 0.9333], ["O", 0.9608, 0.9429, 0.4525], ["O", 0.3127, 0.0959, 0.5773], ["Ta", 0.8813, 0.7995, 0.0631], ["Ta", 0.1307, 0.6403, 0.1018], ["Ta", 0.0889, 0.8324, 0.4171], ["O", 0.3793, 0.8211, 0.3934], ["O", 0.1252, 0.871, 0.2682], ["O", 0.8313, 0.4447, 0.168], ["Ta", 0.7079, 0.4534, 0.5014], ["O", 0.3099, 0.2435, 0.3941], ["O", 0.7371, 0.8377, 0.4683], ["Ta", 0.5167, 0.6407, 0.7054], ["O", 0.5606, 0.4704, 0.414], ["Ta", 0.3865, 0.8688, 0.8321], ["O", 0.8253, 0.9461, 0.0561], ["O", 0.1335, 0.0274, 0.0843], ["Ta", 0.7236, 0.2031, 0.3411], ["O", 0.1964, 0.9274, 0.5014], ["O", 0.7645, 0.5911, 0.379], ["Ta", 0.3283, 0.542, 0.8935], ["O", 0.2574, 0.7304, 0.1542], ["O", 0.1052, 0.2474, 0.9941], ["O", 0.1768, 0.6028, 0.9488], ["O", 0.5644, 0.2025, 0.361], ["O", 0.4374, 0.6513, 0.2902], ["O", 0.4068, 0.6541, 0.5725], ["Ti", 0.8787, 0.5504, 0.2652], ["O", 0.8507, 0.8248, 0.2339], ["O", 0.1819, 0.7004, 0.4437], ["O", 0.0584, 0.1183, 0.3108], ["Ta", 0.4474, 0.8015, 0.2177], ["Ti", 0.3681, 0.971, 0.4796], ["Ta", 0.6117, 0.6111, 0.0177], ["O", 0.207, 0.2912, 0.7118], ["O", 0.1715, 0.5195, 0.1864], ["O", 0.4644, 0.9946, 0.8891], ["O", 0.4302, 0.4926, 0.7602], ["O", 0.0588, 0.7975, 0.0588], ["O", 0.7489, 0.947, 0.6998]]}, "run_times": ["r²SCAN and HSE06 on the channel's crystal in our DFT code (4 atoms): 11 s on 16 vCPUs (Intel Xeon).", "melt, quench and vibrations of the glass with PET-MAD, 6 runs (102 atoms): 1,696 to 1,771 s each on 4 vCPUs (AMD EPYC).", "r²SCAN relaxation of the glass in our DFT code, 6 runs (102 atoms): 335 to 1,285 s each on 16 vCPUs (AMD EPYC, Intel Xeon).", "levels of the glass in our DFT code, once with HSE06 and twice with dielectric-dependent PBE0, 6 runs (102 atoms): 290 to 463 s each on 16 vCPUs (AMD EPYC, Intel Xeon).", "melt and quench of the insulator on the channel with PET-MAD, 10 runs (279 atoms): 1,245 to 2,553 s each on 16 vCPUs (AMD EPYC).", "r²SCAN relaxation of the stack in our DFT code, 10 runs (369 atoms): 307 to 922 s each on 16 vCPUs (AMD EPYC, Intel Xeon)."]}